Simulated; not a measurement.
{"property": "binding energies and charge levels of a defect pair", "host": "wurtzite GaN", "formula": "GaN", "space_group": "P6_3mc", "defect": "F on a site of N next to an interstitial H", "symbol": "F_N–H_i", "method": "The defects' values and the gaps are calculated by DFT, and not measured. The main ones are the hybrid HSE06's, with r²SCAN's beside them where those were obtained. The program is the DFT code, a plane-wave PAW code, at 420 eV, with one mean-value k-point in each supercell. In every functional the cell is held at r²SCAN's lattice, and the host's sites and the distances between them are r²SCAN's. At each charge r²SCAN relaxed many starts in the small cell (sites, bonds made or broken, spins and random moves), and the best of those in the main cell. HSE06 then relaxed the best few at the charges that might be stable, with further starts where a carrier might settle on one atom. Charged cells have Kumagai and Oba's correction (Phys. Rev. B 89, 195205), by our own code, with the static permittivity. Band edges are the perfect crystal's in the same functional, a hybrid's from a coarse mesh plus r²SCAN's change to a fine one, and they aren't shifted to the measured gap. As a check of the size, r²SCAN's lowest structures were relaxed again in the large cell. There is no spin–orbit coupling, dispersion term or vibrational energy. Each run's spin is collinear and fixed. Open shells with no net spin were tried only on dangling bonds in a covalent crystal, or where some moments had turned over by themselves. Holes on separate anions were mostly tried only with parallel spins, so their net spin is undecided.", "known_error": "Against 60 measured levels of pairs, most of them in Si and none a deep one in an oxide, this method's HSE06 missed by 0.09 eV on average and by at most 0.42, so close levels or spins may be in the wrong order, and 14 of the 60 came out metastable or at or beyond a band's edge. Against 18 measured binding energies HSE06 missed by 0.21 eV on average and by at most 0.74, nearly always binding too strongly. Other functionals' values weren't checked against measurements. Levels in wide-gap oxides and nitrides are probably less sure, since they move with the share of exact exchange. The large cell moved about 95% of r²SCAN's levels and bindings by 0.09 eV or less, though it tends to move a layered host's further. Searching 61 defects again, with three times the random moves, found a lower state in HSE06 for 5 of them, by 0.2 to 0.5 eV, and at 7 of 183 stable charges.", "definitions": "The two parts are nearest neighbours of their kinds of site, and an interstitial lies beside its partner or on an atom beside it. A binding energy is the separate parts' energy less the pair's, so it's positive where they attract. At a fixed charge the parts share it in the cheapest way that their counted states allow, which may leave a hole (h⁺) or an electron (e⁻) to the crystal. At a given Fermi level each has its own stable charge, and electrons come and go at that level. A neutral defect is the lowest of its neutral state and its charged ones with their carriers given to the crystal, at the band's edge or self-trapped. Each charge has the lowest sites, shape and spin that were found for it, so a level may join states on unlike sites. Levels are thermodynamic. Stable charges, structures and unlabelled values are HSE06's. A level at or just beyond an edge is of a localised state, and may lie inside the real gap, above all where HSE06's is too narrow. Another functional's values are for the same charges, from its own valence band, and may lie outside its own gap. They're left out where no such state was obtained in it, or its lowest isn't counted. A state isn't counted if a carrier has over 30% of its weight spread on the far half of the atoms, so shallow, hydrogen-like levels are missing, and such a donor or acceptor shows as charged across the gap. Nor is one in which the host breaks down at an extreme charge, by joining its anions with more holes than the parts bring or by further atoms leaving their sites, though most that have a milder charge's shape do count, as do most pairs with v_O at +2. Such states weren't searched in full. A state's energy is its cell's less the perfect cell's, with its electrons exchanged at the valence band's top and no reservoir for its atoms. Its nearest atoms are in Å from its middle. An atom's moment is the spin in its share of the cell, which can be a neighbour's dangling bond's. A small v is a vacancy.", "notes_with_values_in_HSE06_unless_they_name_another_method": [], "band_gap_eV": {"HSE06": 3.2, "r2SCAN": 2.35}, "binding_energies": {"at_fixed_charge": [{"reaction": "F_N(+2) + H_i(+1) → F_N–H_i(+3)", "binding_eV": {"HSE06": -0.8, "r2SCAN": -0.79, "r2SCAN_in_the_large_cell": -0.78}}, {"reaction": "F_N(0) + H_i(+1) → F_N–H_i(+1)", "binding_eV": {"HSE06": 2.2, "r2SCAN": 2.25, "r2SCAN_in_the_large_cell": 2.26}}], "by_fermi_level_in_HSE06": [{"fermi_level": "the valence band's top", "reaction": "F_N(+2) + H_i(+1) → F_N–H_i(+3)", "binding_eV": {"HSE06": -0.8}}, {"fermi_level": "mid-gap", "reaction": "F_N(+2) + H_i(+1) + 2 e⁻ → F_N–H_i(+1)", "binding_eV": {"HSE06": 0.04}}, {"fermi_level": "the conduction band's bottom", "reaction": "F_N(0) + H_i(-1) → F_N–H_i(+1) + 2 e⁻", "binding_eV": {"HSE06": 1.47}}], "between_neutral_defects_in_HSE06": {"binding_eV": {"HSE06": 2.2}, "with_their_carriers_in_the_crystal": ["F_N–H_i(+1)", "H_i(+1)"]}}, "stable_charges_in_HSE06": [3, 1], "charge_transition_levels": [{"transition": "(+3/+1)", "above_valence_band_eV": {"HSE06": 1.18, "r2SCAN": 0.57, "r2SCAN_in_the_large_cell": 0.58}, "below_conduction_band_in_HSE06_eV": 2.02}], "levels_of_metastable_charges_between": [{"transition": "(+3/+2)", "above_valence_band_eV": {"HSE06": 2.56, "r2SCAN": 1.54}, "below_conduction_band_in_HSE06_eV": 0.63}], "parts_alone": {"F_N": {"stable_charges_in_HSE06": [2, 0], "charge_transition_levels": [{"transition": "(+2/0)", "above_valence_band_eV": {"HSE06": 2.68, "r2SCAN": 2.09, "r2SCAN_in_the_large_cell": 2.09}, "below_conduction_band_in_HSE06_eV": 0.51}], "levels_of_metastable_charges_between": [{"transition": "(+2/+1)", "above_valence_band_eV": {"HSE06": 2.89, "r2SCAN": 2.27, "r2SCAN_in_the_large_cell": 2.28}, "below_conduction_band_in_HSE06_eV": 0.31}, {"transition": "(+1/0)", "above_valence_band_eV": {"HSE06": 2.48, "r2SCAN": 1.91, "r2SCAN_in_the_large_cell": 1.91}, "below_conduction_band_in_HSE06_eV": 0.72}]}, "H_i": {"stable_charges_in_HSE06": [1, -1], "charge_transition_levels": [{"transition": "(+1/-1)", "above_valence_band_eV": {"HSE06": 2.83, "r2SCAN": 2.22, "r2SCAN_in_the_large_cell": 2.22}, "below_conduction_band_in_HSE06_eV": 0.37}], "levels_of_metastable_charges_between": [{"transition": "(0/-1)", "above_valence_band_eV": {"HSE06": 2.01, "r2SCAN": 1.48}, "below_conduction_band_in_HSE06_eV": 1.18}]}}, "states": [{"method": "HSE06", "charge": 3, "stable_for_fermi_levels_eV": [0.0, 1.18], "net_spin_μB": 0, "structure": "One F lies on a 4-fold site of N, with 4 Ga at 2.17 to 2.36 Å and 1 H at 2.23 Å. One H lies between the sites, with 1 N at 1.03 Å. Those two atoms are 2.23 Å apart.", "energy_eV": {"HSE06": -441.87}, "of_which_Kumagai_Oba_correction_eV": 1.437, "nearest_atoms": ["F -1.04 0.33 0.24", "H 1.04 -0.33 -0.24", "N 1.88 0.17 0.09", "Ga 2.20 -1.66 0.90", "Ga 2.19 0.31 -1.92", "Ga 0.73 1.43 0.96", "Ga -2.83 1.34 0.90", "N 0.57 -2.47 0.18", "Ga -1.03 -1.81 0.92", "Ga -1.03 0.31 -2.13", "Ga 0.58 -2.48 -1.80"], "next_state_found": {"method": "HSE06", "higher_by_eV": {"HSE06": 0.03}, "net_spin_μB": 0, "structure": "One F lies on a 4-fold site of N, with 4 Ga at 2.13 to 2.75 Å and 1 H at 2.17 Å. One H lies between the sites, with 1 N at 1.02 Å. Those two atoms are 2.17 Å apart."}}, {"method": "HSE06", "charge": 2, "stable_for_fermi_levels_eV": null, "net_spin_μB": 1, "structure": "One F lies 0.65 Å from a 4-fold site of N, with 3 Ga at 2.04 to 2.10 Å and 1 H at 2.43 Å. One H lies between the sites, with 1 N at 1.04 Å. Those two atoms are 2.43 Å apart. Its largest moments, in μB, are 0.34 on Ga and 0.12 on F.", "energy_eV": {"HSE06": -439.306}, "of_which_Kumagai_Oba_correction_eV": 0.658}, {"method": "HSE06", "charge": 1, "stable_for_fermi_levels_eV": [1.18, 3.2], "net_spin_μB": 0, "structure": "One F lies 0.75 Å from a 4-fold site of N, with 2 Ga at 1.93 to 1.94 Å and 1 H at 1.97 Å. One H lies between the sites, with 2 Ga at 1.66 to 1.71 Å and 1 F at 1.97 Å. Those two atoms are 1.97 Å apart.", "energy_eV": {"HSE06": -439.508}, "of_which_Kumagai_Oba_correction_eV": 0.171, "nearest_atoms": ["F -0.64 0.49 -0.57", "H 0.64 -0.49 0.57", "Ga -0.12 -1.96 0.62", "Ga 1.55 0.95 0.61", "Ga -2.06 1.13 0.55", "Ga -0.27 0.08 -2.43", "N -0.22 -1.84 2.54", "N 1.43 -2.79 -0.14", "N 1.40 0.98 2.52", "N 3.04 0.02 -0.15", "N -1.88 1.00 -2.82", "Ga 2.99 -1.81 0.51", "Ga -0.20 0.02 3.09", "N -1.86 2.87 -0.14"], "next_state_found": {"method": "HSE06", "higher_by_eV": {"HSE06": 0.11}, "net_spin_μB": 0, "structure": "One H lies between the sites, with 2 Ga at 1.68 to 1.71 Å and 1 F at 1.91 Å. One F lies 0.91 Å from a 4-fold site of N, with 2 Ga at 1.90 Å and 1 H at 1.91 Å. Those two atoms are 1.91 Å apart."}}, {"method": "HSE06", "charge": 0, "stable_for_fermi_levels_eV": null, "net_spin_μB": 1, "structure": "One F lies between the sites, with 3 Ga at 1.90 to 2.24 Å and 1 H at 2.10 Å. One H lies between the sites, with 2 Ga at 1.65 to 1.67 Å. A 4-fold site of N is empty, 1.03 Å from the F and 1.26 Å from the H. Those two atoms are 2.10 Å apart. Its largest moments, in μB, are 0.21 on Ga, 0.19 on Ga and 0.10 on H.", "energy_eV": {"HSE06": -435.676}, "of_which_Kumagai_Oba_correction_eV": 0}, {"method": "HSE06", "charge": -1, "stable_for_fermi_levels_eV": null, "net_spin_μB": 0, "structure": "One F lies between the sites, with 3 Ga at 1.87 to 2.27 Å and 1 H at 2.36 Å. One H lies between the sites, with 2 Ga at 1.62 to 1.74 Å. A 4-fold site of N is empty, 1.14 Å from the F and 1.61 Å from the H. Those two atoms are 2.36 Å apart. Of the host's other atoms, these have drawn together: Ga–Ga from 3.18 to 2.64 Å.", "energy_eV": {"HSE06": -432.459}, "of_which_Kumagai_Oba_correction_eV": 0.152}], "search": {"charges_tried": [-1, 0, 1, 2, 3, 4, 5], "r2SCAN_relaxations_in_the_small_cell": 384, "r2SCAN_relaxations_in_the_main_cell": 40, "HSE06_relaxations": 13}, "host_crystal": {"lattice": "relaxed in r²SCAN", "primitive_cell_Å": ["3.1830 0.0000 0.0000", "-1.5915 2.7566 0.0000", "0.0000 0.0000 5.1833"], "atoms_Å": ["Ga 0.0000 1.8377 0.0001", "Ga 1.5915 0.9189 2.5917", "N 0.0000 1.8377 1.9530", "N 1.5915 0.9189 4.5447"], "static_permittivity_in_r2SCAN_xx_yy_zz": [9.6, 9.6, 10.6], "supercells": {"small": {"atoms": 72, "nearest_image_Å": 9.9}, "main": {"atoms": 156, "nearest_image_Å": 12.6, "matrix": [[3, -1, 1], [-2, -3, 2], [1, -2, -2]], "k_point": [0.23, 0.27, 0.25]}, "large": {"atoms": 312, "nearest_image_Å": 16.4}}}, "run_times": ["search of many r²SCAN relaxations, four at a time, in the small cell, 11 runs (72 to 73 atoms): 642 to 1,296 s each on 16 vCPUs (AMD EPYC).", "r²SCAN relaxation, in the main cell, 41 runs: 49 to 517 s each on 8 vCPUs (AMD EPYC, Intel Xeon).", "HSE06 band edges, in the primitive cell (4 atoms): 11 s on 32 vCPUs (AMD EPYC).", "r²SCAN band edges, in the primitive cell, 2 runs (4 atoms): 6 to 9 s each on 32 vCPUs (AMD EPYC).", "HSE06 relaxation, in the main cell, 14 runs: 6 to 19 s each on one H100.", "r²SCAN relaxation, in the large cell: 58 s on 32 vCPUs (AMD EPYC).", "r²SCAN relaxation, in the large cell, 2 runs: 6 to 7 s each on one H100."]}